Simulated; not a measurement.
{"formula": "Pr2(HPO3)3·H2O", "space_group": "P2_1/c", "property": "point defect", "of": {"defect": "interstitial O"}, "method": {"name": "DD-RSH-CAM supercell at one k-point, with the atoms held where r²SCAN left them after a search in PBEsol, and corrected for its size", "program": "VASP 6.6.1, with our DFT code for the band gap and the permittivities, and pydefect 0.10.1 for the correction", "known_error": "This sort of defect wasn't checked systematically, but donors' levels deeper than 0.1 eV were 0.4 eV from measured ones on average, and anion vacancies' 0.2 eV."}, "notes": ["Charges from +2 to −2 were calculated, in a supercell of 160 atoms whose images lie 12.6 Å apart. There, at one mean-value k-point, away from Γ, VASP relaxed 16 defect structures with PBEsol, and then, with r²SCAN, the best at each charge that the defect held. A relaxation stops, often at its first step in the second functional, once it is predicted to gain under 4 meV more in the first or 8 meV in the second, and that gain is counted. One that runs out of steps may have up to 50 meV left. The size correction (after Kumagai and Oba) uses a static permittivity of 6.5 to 7.5 by axis.", "VASP then ran DD-RSH-CAM on five of the defect's structures and on the perfect cell, with the atoms held. Those are the states that were stable in r²SCAN or might become so, and the hybrid hasn't tested any other charge. The valence-band top is the perfect cell's highest level, moved by r²SCAN's step from its k-point to the true top, and the gap of 9.8 eV is DD-RSH-CAM's by our DFT code. The 4f electrons of Pr are held in the core, so any band edge, level or trapping that they would bring is left out. DD-RSH-CAM's share of exact exchange falls from 100% at short range to 35% at long range, which is the inverse of the crystal's electronic permittivity, and is half way between at 0.4 Å.", "Each charge's spin was chosen in PBEsol, at a k-point that splits degenerate levels, so a higher one may be the true one. Only its likeliest places were calculated, so a lower one may have been missed. Only the nearest neighbours are listed, so longer bonds may be left out.", "The remaining notes are on the crystal's structure and ground state.", "Pr is calculated as trivalent, with its 4f electrons held in the core, so their moment and levels are left out. Its PAW file is pslibrary's, regenerated with an added f projector that was set by agreement with VASP.", "The gap in r²SCAN is usually too narrow, but the 4f levels that are left out, above all Pr's and Tb's, can really lie inside a wide gap, and make the real one narrower still."], "caution": "Some of these results are doubtful; see the notes after them.", "structure": {"cell": {"a": 9.634, "b": 8.048, "c": 13.611, "beta": 113.51}, "sites": [["Pr", "4e", 0.0903, 0.2129, 0.4619], ["Pr", "4e", 0.317, 0.0791, 0.2676], ["H", "4e", 0.1439, 0.7453, 0.3339], ["H", "4e", 0.2784, 0.0713, 0.8298], ["H", "4e", 0.3053, 0.7294, 0.5213], ["H", "4e", 0.3603, 0.0307, 0.7515], ["H", "4e", 0.5026, 0.6077, 0.4794], ["P", "4e", 0.0446, 0.6159, 0.3289], ["P", "4e", 0.2678, 0.6953, 0.1001], ["P", "4e", 0.4447, 0.2489, 0.0542], ["O", "4e", 0.0571, 0.1682, 0.1142], ["O", "4e", 0.0609, 0.0885, 0.2895], ["O", "4e", 0.1398, 0.0362, 0.8797], ["O", "4e", 0.1444, 0.5641, 0.0446], ["O", "4e", 0.1924, 0.6718, 0.6435], ["O", "4e", 0.3362, 0.1894, 0.1052], ["O", "4e", 0.3447, 0.1165, 0.7973], ["O", "4e", 0.3431, 0.1557, 0.4529], ["O", "4e", 0.4115, 0.6185, 0.181], ["O", "4e", 0.4179, 0.6597, 0.8707]], "relaxed_in": "r²SCAN", "starting_structure": "a measured one from the Crystallography Open Database"}, "values": {"host_band_gap_eV": 9.81, "stable_charges": [2, 1, 0, -1, -2], "transition_levels": [{"charges": "+2/+1", "above_valence_band_eV": 1.31, "below_conduction_band_eV": 8.51}, {"charges": "+1/0", "above_valence_band_eV": 2.71, "below_conduction_band_eV": 7.11}, {"charges": "0/-1", "above_valence_band_eV": 4.52, "below_conduction_band_eV": 5.3}, {"charges": "-1/-2", "above_valence_band_eV": 5.77, "below_conduction_band_eV": 4.04}]}, "ground_state": {"method": "r²SCAN", "program": "our DFT code", "energy_above_hull_meV_per_atom": 29, "magnetic_order_without_4f_moments": "none"}, "notes_on_the_results": {"notes": ["As the Fermi level rises through the gap, the defect's charge goes from +2 to +1, then 0, then −1, then −2. (+2/+1) lies 1.31 eV above the valence-band top and 8.51 eV below the conduction-band bottom. (+1/0) lies 2.71 eV above the valence-band top and 7.11 eV below the conduction-band bottom. (0/−1) lies 4.52 eV above the valence-band top and 5.30 eV below the conduction-band bottom. (−1/−2) lies 5.77 eV above the valence-band top and 4.04 eV below the conduction-band bottom.", "Counting from the valence-band top, the study from r²SCAN's energies, in HSE06's gap of 7.4 eV, has (+1/0) at 1.11 eV; (0/−1) at 3.06 eV; (−1/−2) at 4.05 eV. That puts (+1/0) 6.32 eV, (0/−1) 4.36 eV and (−1/−2) 3.37 eV below HSE06's conduction-band bottom.", "At a charge of −2, it has 2 Pr at 2.18 Å, 1 H at 2.51 Å and 1 O at 2.64 Å, and one O atom has moved 1.1 Å away from it. At a charge of −1, with one unpaired electron and 82% of the atoms' spin on one O, it has 1 P at 1.51 Å, and one O atom has moved 1.1 Å away from it. At a charge of 0, it has 1 O at 1.50 Å and 1 P at 1.61 Å, and one H atom has moved 0.7 Å away from it. At a charge of +1, with one unpaired electron and 71% of the atoms' spin on one O, it has 1 O at 1.35 Å, and one H atom has moved 0.8 Å away from it. At a charge of +2, it has 2 O at 1.44 to 1.47 Å.", "At a charge of +2, DD-RSH-CAM leaves a force of 2.4 eV/Å, net of any in the perfect cell, on an atom, so that state might gain up to some tenths of an eV by relaxing.", "In the study in r²SCAN, the last hole at a charge of +2 and +1 is bound hardly more deeply, if at all, than one that traps itself in the perfect crystal, which gains 0.99 eV with its self-interaction avoided. So it may belong or pass to the host, and those charges may not be stable. In our tests on nine oxides of Zn, Cd or main-group metals, DD-RSH-CAM's gap was always wider than the measured one, by 0.7 eV on average. So this gap may be too wide, and levels may lie nearer one edge or both than is given."]}, "run_times": {"this_property": ["Our DFT code, r²SCAN DFPT permittivity and Born charges with their ground state (80 atoms, 12 k-points): 6.5 min on 16 vCPUs (AMD EPYC).", "Our DFT code, RPA@r²SCAN dielectric matrix at one q-point with its ground state (80 atoms, 1 k-point, 4,036 empty bands, 100 eV screening cutoff): 3.4 min on 16 vCPUs (AMD EPYC).", "Our DFT code, DD-RSH-CAM single point (80 atoms, 9 k-points): 3.8 min on 32 vCPUs (Intel Xeon).", "Our DFT code, DD-RSH-CAM's screened stand-in single point with band energies (80 atoms, 9 k-points, bands at 2 k-points): 3.7 min on 32 vCPUs (AMD EPYC).", "Our DFT code, r²SCAN single point (80 atoms, 12 k-points): 16 s on 16 vCPUs (Intel Xeon).", "Our DFT code, HSE06 single point with band energies (80 atoms, 9 k-points, bands at 2 k-points): 4.7 min on 32 vCPUs (Intel Xeon).", "Our DFT code, r²SCAN single point with band energies (80 atoms, 24 k-points, bands at 4 k-points): 43 s on 16 vCPUs (Intel Xeon).", "Our DFT code, r²SCAN DFPT Γ-point phonons, permittivity and Born charges with their ground state (80 atoms, 12 k-points): 75 min on 16 vCPUs (AMD EPYC).", "pydefect, finite-size charge corrections, 19 runs: 2 to 4 s each on 4 vCPUs (AMD EPYC), summing to 54 s.", "Its runs, timed or not, include those on the perfect crystal, and the semilocal search for the defect's structures."]}}